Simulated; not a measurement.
{"formula": "Cs2InCrF6", "space_group": "Fm-3m", "property": "effective masses", "method": {"name": "r²SCAN+U without spin–orbit coupling or phonons, as the bare bands' conductivity masses, averaged over each edge's carriers at 300 K", "program": "The DFT code and BoltzTraP2 26.3.1"}, "notes": ["The distance to the next band is the least at one k-point, among the states within 0.1 eV of the edge.", "The masses are averaged over magnetic domains.", "Spin–orbit coupling on its heavy atoms can change the masses markedly.", "The moments are held in their order, which a real crystal may have lost at 300 K. Another order, even of nearly the same energy, can halve or double a heavy mass.", "These masses can depend strongly on the U, and with the same U two codes differed by a quarter in one of our tests. Real carriers in such a crystal may hop as small polarons, which are left out.", "The remaining notes are on the crystal's structure and ground state.", "In our tests on five chlorides and bromides, the gap in r²SCAN with a U was up to 1.5 eV too narrow. We have tested no fluoride, whose gap may be several eV too narrow.", "r²SCAN+U can choose the wrong magnetic order, or give one to a crystal that really has none."], "caution": "Some of these results are doubtful; see the notes after them.", "structure": {"cell": {"a": 9.116}, "sites": [["Cs", "8c", 0.25, 0.25, 0.25], ["In", "4a", 0, 0, 0], ["Cr", "4b", 0.5, 0.5, 0.5], ["F", "24e", 0.2886, 0, 0]], "relaxed_in": "r²SCAN+U (U = 1 eV on Cr)", "starting_structure": "a calculated one from the Alexandria database"}, "values": {"electron_mass_mₑ": 9.1, "electron_density_of_states_mass_mₑ": 20, "effective_density_of_conduction_states_at_300_K_per_cm3": 2.2e+21, "distance_to_the_next_conduction_band_of_its_spin_eV": 0.0, "hole_mass_mₑ": 1.3, "hole_density_of_states_mass_mₑ": 3.0, "effective_density_of_valence_states_at_300_K_per_cm3": 1.3e+20, "distance_to_the_next_valence_band_of_its_spin_eV": 0.29}, "ground_state": {"method": "r²SCAN+U", "program": "dft", "energy_above_hull_meV_per_atom": 25, "magnetic_order": "antiferromagnetic"}, "notes_on_the_results": {"notes": ["Two bands of one spin meet at the conduction bottom, to within 5 meV.", "The magnetic cell is twice as large as the crystal's primitive cell. That folds the bands, so the next band can be the same one, brought from another wavevector."], "on_the_method": {"known_error": "We have no test on magnets or on bands as narrow as its electrons', whose masses depend strongly on the functional and the U, and whose real carriers often hop as small polarons."}}, "run_times": {"this_property": ["r²SCAN+U single point with band energies, 6 runs (20 atoms, 108 k-points, spin-polarised): from 19 s (bands at 28 k-points) to 3.6 min (bands at 320 k-points) on 16 vCPUs (Intel Xeon), summing to 9.7 min.", "BoltzTraP2, band interpolation and Boltzmann transport (20 atoms, 8 bands, 377 irreducible k-points): 3 s on 4 vCPUs (AMD EPYC).", "Together these used 2.6 vCPU-hours."]}}